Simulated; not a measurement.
{"formula": "Cs2RbGe2Br7", "space_group": "C2/m", "property": "point defect", "of": {"defect": "Cs on Rb's site"}, "method": {"name": "HSE06 supercell at one k-point, with the atoms held where r²SCAN+rVV10 left them after a search in PBEsol, and corrected for its size", "program": "VASP 6.6.1, with our DFT code for the band gap and the permittivities, and pydefect 0.10.1 for the correction"}, "notes": ["Charges from +2 to −2 were calculated, in a supercell of 48 atoms whose images lie 11.0 Å apart. There, at one mean-value k-point, away from Γ, VASP relaxed 15 defect structures with PBEsol, and then, with r²SCAN+rVV10, the best at each charge that the defect held. A relaxation stops, often at its first step in the second functional, once it is predicted to gain under 4 meV more in the first or 8 meV in the second, and that gain is counted. One that runs out of steps may have up to 50 meV left. The size correction (after Kumagai and Oba) uses a static permittivity of 19 to 29 by axis.", "VASP then ran HSE06 on one of the defect's structures and on the perfect cell, with the atoms held. Those are the states that were stable in r²SCAN or might become so, and the hybrid hasn't tested any other charge. The valence-band top is the perfect cell's highest level, moved by r²SCAN's step from its k-point to the true top, and the gap of 1.8 eV is HSE06's by our DFT code.", "An electron that might trap itself beside it wasn't sought. Only the nearest neighbours are listed, so longer bonds may be left out.", "The remaining notes are on the crystal's structure and ground state.", "The gap of a halide in r²SCAN+rVV10 is typically 25 to 35% too narrow, by our tests."], "values": {"host_band_gap_eV": 1.77, "stable_charges": [0], "transition_levels": []}, "structure": {"cell": {"a": 7.816, "b": 7.761, "c": 14.751, "beta": 104.49}, "sites": [["Cs", "4i", 0.179, 0, 0.3608], ["Rb", "2a", 0, 0, 0], ["Ge", "4i", 0.388, 0, 0.8049], ["Br", "2b", 0, 0.5, 0], ["Br", "4i", 0.3012, 0, 0.611], ["Br", "8j", 0.1673, 0.2425, 0.8144]], "relaxed_in": "r²SCAN+rVV10", "starting_structure": "a calculated one from the Alexandria database"}, "ground_state": {"method": "r²SCAN+rVV10", "program": "our DFT code", "energy_above_hull_meV_per_atom": 22, "magnetic_order": "none"}, "notes_on_the_results": {"notes": ["The defect is neutral at every Fermi level, with no level found in the gap. No positive state was found to be stable in the gap. No negative state was found to be stable in the gap.", "Counting from the valence-band top, the study from r²SCAN+rVV10's energies, in the same gap, has no level in the gap.", "At a charge of 0, it has 12 Br at 3.83 to 3.93 Å, where Rb had 12 Br at 3.81 to 3.91 Å."], "on_the_method": {"known_error": "This sort of defect wasn't checked systematically, but donors' levels deeper than 0.1 eV were 0.3 eV from measured ones on average, and anion vacancies' 0.5 eV."}}, "run_times": {"this_property": ["Our DFT code, r²SCAN single point, 2 runs (12 atoms): 13 s (24 k-points) and 27 s (96 k-points) on 4 vCPUs (Intel Xeon).", "Our DFT code, r²SCAN single point with band energies (12 atoms, 24 k-points, bands at 78 k-points): 15 s on 16 vCPUs (Intel Xeon).", "Our DFT code, r²SCAN single point with band energies, 3 runs (12 atoms): from 19 s (48 k-points, bands at 4 k-points) to 24 s (24 k-points, bands at 30 k-points) on 4 vCPUs (Intel Xeon), summing to 66 s.", "Our DFT code, HSE06 single point (12 atoms, 48 k-points): 2.2 min on 32 vCPUs (Intel Xeon).", "Our DFT code, r²SCAN DFPT Γ-point phonons, permittivity and Born charges with their ground state (12 atoms, 72 k-points, 432-point k-mesh for the density and further k-points of its own for the field's response): 6.2 min on 16 vCPUs (Intel Xeon).", "Our DFT code, r²SCAN DFPT Γ-point phonons with their ground state (12 atoms, 243 k-points): 2.9 min on 16 vCPUs (Intel Xeon).", "pydefect, finite-size charge corrections, 13 runs: 2 to 4 s each on 4 vCPUs (AMD EPYC), summing to 28 s.", "Its runs, timed or not, include those on the perfect crystal, and the semilocal search for the defect's structures."]}}